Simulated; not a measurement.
{"formula": "LaGa3Ge", "space_group": "Cmcm", "property": "Bader charges", "method": {"name": "r²SCAN, with Bader's analysis of the density", "program": "our DFT code", "known_error": "In our tests on over 100 crystals, our DFT code's and VASP's mean charges of an element differed by 0.01 e in the median, and by about 0.3 e at most, in perchlorates, where our DFT code's match a calculation with all the electrons."}, "notes": ["A Bader charge is not an oxidation state: in a salt it's usually smaller, and in an alloy it also counts how the atoms share the space.", "Our own script averages the atoms' charges, and gives any maximum of the density on a bond between two like atoms of a non-metal or metalloid to those atoms.", "Electrons between the atoms, as in an electride, count as an atom's unless the density has a maximum there."], "structure": {"cell": {"a": 6.688, "b": 9.604, "c": 6.519}, "sites": [["La", "4c", 0, 0.2337, 0.25], ["Ga", "4c", 0, 0.6306, 0.25], ["Ga", "8e", 0.2677, 0, 0], ["Ge", "4c", 0, 0.889, 0.25]], "relaxed_in": "r²SCAN", "starting_structure": "a calculated one from the Alexandria database"}, "values": {"mean_charges_e": {"La": 1.5, "Ga": -0.27, "Ge": -0.69}, "mean_basin_volumes_Å3": {"La": 23.6, "Ga": 19.5, "Ge": 22.5}}, "ground_state": {"method": "r²SCAN", "program": "our DFT code", "energy_above_hull_meV_per_atom": 84, "magnetic_order": "none"}, "run_times": {"this_property": ["Our DFT code, r²SCAN single point with Bader charges (10 atoms, 432 k-points): 63 s on 4 vCPUs (Intel Xeon)."]}}